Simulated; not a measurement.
{"formula": "AgF2", "space_group": "Cmce", "property": "magnetic ordering temperature, exchange couplings and magnons", "method": {"name": "r²SCAN+rVV10 fit to collinear orders' energies, with a classical Monte Carlo", "program": "The DFT code and UppASD 6.0.2", "known_error": "Our tests had too few crystals with such spins to give its error."}, "notes": ["These values belong to the calculated collinear order, which may well not be the real one, and another order would have others.", "The couplings are from the energies of collinear orders, with the relaxed crystal held. 22 runs were made, in cells of up to 24 atoms. The k-meshes have 54 to 120 points.", "The magnons are from linear spin-wave theory without anisotropy.", "The Curie–Weiss temperature is much rougher than an ordering temperature, and can have the wrong sign where couplings compete.", "A coupling's neighbours are the number of such pairs that an atom of its first site has, on average.", "With the same couplings, quantum spins S would have mean-field and Curie–Weiss temperatures (S + 1)/S times as large as these classical ones.", "The remaining notes are on the crystal's structure and ground state.", "Without a U, the gap in r²SCAN+rVV10 of a compound with moments on an open d shell can be several times too narrow.", "r²SCAN+rVV10 can choose the wrong magnetic order, or give one to a crystal that really has none."], "values": {"neel_temperature_K": 132, "mean_field_temperature_K": 258, "curie_weiss_temperature_K": -284, "model_keeps_the_order": true, "magnon_bandwidth_meV": 195, "fastest_magnon_speed_km_per_s": 66, "slowest_magnon_speed_km_per_s": 12, "mean_spins_with_what_they_induce_μB": {"Ag": 0.8}, "chief_couplings": [{"pair": "Ag–Ag", "distance_Å": 3.81, "neighbours": 4, "spins": "opposed", "J_meV": -17.8}, {"pair": "Ag–Ag", "distance_Å": 3.81, "neighbours": 4, "spins": "opposed", "J_meV": 0.36}, {"pair": "Ag–Ag", "distance_Å": 3.98, "neighbours": 4, "spins": "parallel", "J_meV": 0.7}, {"pair": "Ag–Ag", "distance_Å": 5.63, "neighbours": 2, "spins": "parallel", "J_meV": 0.47}, {"pair": "Ag–Ag", "distance_Å": 6.5, "neighbours": 4, "spins": "parallel", "J_meV": 0.11}, {"pair": "Ag–Ag", "distance_Å": 6.79, "neighbours": 8, "spins": "opposed", "J_meV": -0.06}, {"pair": "Ag–Ag", "distance_Å": 7.62, "neighbours": 4, "spins": "parallel", "J_meV": -1.7}, {"pair": "Ag–Ag", "distance_Å": 7.62, "neighbours": 2, "spins": "parallel", "J_meV": -0.26}]}, "measured": ["Measured on AgF2 (orthorhombic, Pbca): Néel temperature 163 K.", "Measured on AgF2 (phase not stated): Néel temperature -110 °C (predominantly antiferromagnetic below this)."], "structure": {"cell": {"a": 5.626, "b": 5.624, "c": 5.147}, "sites": [["Ag", "4a", 0, 0, 0], ["F", "8e", 0.25, 0.1529, 0.25]], "relaxed_in": "r²SCAN+rVV10", "starting_structure": "a calculated one from the Alexandria database"}, "ground_state": {"method": "r²SCAN+rVV10", "program": "dft", "energy_above_hull_meV_per_atom": 0, "magnetic_order": "antiferromagnetic"}, "notes_on_the_results": {"notes": ["They are fitted to E = −Σ J e·e over pairs of unit vectors, so a positive J favours parallel spins. There are 11 couplings, out to 7.6 Å, which take in those of longer bonds. Of the couplings, 3 are too small to tell from none, and taken as none. The fit has no separate term for 2 bonds within that reach, the shortest at 6.50 Å, so their couplings are either missing or taken in by others. The fit misses the energies by 0.24 meV per spin, where those energies span 75 meV per spin. Divalent silver is like divalent copper, for which KCuF₃ came out over four times too warm, and it has hardly been tested here.", "All of one atom's couplings add up to: Ag +66.8 meV. In such a sum each counts as positive where it favours this order. In the model, parallel spins lie 70 meV per spin above this order, with the structure held.", "In the model this order is stable against every small turn, so no spiral, canting or other order lies lower.", "The remaining notes are on the crystal's structure and ground state.", "The crystal's relaxation began in space group Pbcn with 12 atoms in the primitive cell, and ended within 0.03 Å of the higher symmetry of space group Cmce."]}, "run_times": {"this_property": ["r²SCAN+rVV10 single point, 19 runs (spin-polarised): from 7 s (12 atoms, 120 k-points) to 13 s (24 atoms, 54 k-points) on 16 vCPUs (AMD EPYC), summing to 2.8 min.", "r²SCAN+rVV10 single point, 3 runs (12 atoms, 120 k-points, spin-polarised): 14 to 26 s each on 4 vCPUs (AMD EPYC), summing to 60 s.", "UppASD, classical Heisenberg Monte Carlo temperature scan with the model's ground state and spin waves (4 spins and 64 couplings per cell, supercells of some thousands of spins): 34 s on 16 vCPUs (AMD EPYC).", "Together these used 58 vCPU-minutes."]}}